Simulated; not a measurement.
{"film": "amorphous Al–Sn–Zn oxide (Al:Sn:Zn = 1:2:4)", "defect": "an oxygen vacancy", "series": "Oxygen vacancies in amorphous Al–Sn–Zn oxide (Al:Sn:Zn = 1:2:4), from site to site", "method": "Plane-wave PAW DFT in our DFT code, at the one k-point (¼, ¼, ¼) and at the film's own fixed lattice. r²SCAN found the structures, with the middle of a smooth cutoff at 330 eV in the searches and then at 540 eV. HSE06, DD-PBE0 and HISS are single points at those structures, at 510 eV. DD-PBE0 has 1/ε∞ = 0.287 of exact exchange, by the film's calculated ε∞, and HISS is a double range-separated hybrid. An even number of electrons was relaxed without spin, and then tested for a lower magnetic state in r²SCAN, but in the hybrids only at saddles with a narrow gap. \"HSE06, relaxed\" is no single point, but has each structure converged again in HSE06. At each charge DFT relaxed starting structures about the site, and for a full shell that stayed there a learned potential proposed more. The lowest form at the site was taken, which needn't be the lowest in the cell. Where hops were searched, it then settled, step by step, into any lower minimum that it reaches with its electrons kept, either over less than 0.2 eV or, if that minimum is no hop away, by a way no higher than its lowest hop. Values are for the settled form unless they say otherwise. A vacancy lies at that O site of the perfect film which is left over when all O are matched to those by the least movement, so it can move while trapped electrons stay on some of the same metals. An ionised one often settles at another site, and its main level then includes that move. Annealing, which wasn't done, would let an ionised one find lower sites and the glass close up further about it, and so raise its levels. Where no other start held two electrons, some moved metals or an O by 1 to 3 Å to make room for them, and how fast such a form arises is unknown. A formation energy has the Fermi level at the conduction edge, counts O from ½O₂ and H from ½H₂ at rest, and has Kumagai and Oba's correction for a charge's images. A level (q/q′) is the Fermi level at which those charges tie. Levels are counted from the same method's conduction edge in the perfect cell, with its atoms at rest, so a negative one is in the gap and a positive one in the band. That edge is at Γ, from a 2×2×2 mesh. Electrons that spread over more than a quarter of the atoms are the band's, and give no value. Atoms' shares and charges, lengths and harmonic wavenumbers are r²SCAN's. A free energy adds the ideal gas and three modes for each atom that comes or goes, and no other change in the film's vibrations or edges. To see whether the glass itself had relaxed, each full shell's form was undone, with any missing O put back in the best of up to 25 holes. A form one hop away wasn't, and may include such a gain. It's the end of one of the lowest few hops, and others may end lower. A metal counts as bonded to O and to H within 2.35 and 2.2 Å for Al, 2.6 and 2.35 Å for Sn and 2.5 and 2.25 Å for Zn. A bond to O is broken or made if it passes that by 0.15 Å on both sides. Coordinates are in Å from the O, the vacant site, the H or the middle of two H.", "film's_making": "The film is modelled by 6 cubic and periodic cells of 165 atoms, with no surface and no hydrogen of their own. They're fully oxidised (Al at +3, Sn at +4, Zn at +2), so no cation dopes them, and they have no carriers. A learned potential cooled each from a melt, at 30 K/ps from 1,900 to 700 K, at no pressure. Its cations began mixed at random, and cells so small can't show whether they would separate. r²SCAN relaxed the cells to zero pressure, though a cube keeps a shear stress, mostly of 1 to 2 GPa, and aged them: it put a vacancy (neutral, and +2) or a proton at each O, or a hydride beside each metal atom, relaxed, undid that and relaxed again, and kept forms that were over 0.04 eV lower with no O–O or metal–metal bond. A wider search can still find lower ones. A sputtered or ALD film isn't made so, and its structure may differ.", "known_errors": "A random sample of defects was repeated, across some tens of amorphous oxides of In or Sn with various other cations. At the same structures, 34 r²SCAN levels differed in VASP by 0.03 eV, and 70 formation energies by 0.05 (root mean squares; 2 and 4% of the gap). From each method's conduction edge, 136 levels lay on average 0.53 eV higher in r²SCAN than in the RPA with G₀W₀'s edge, and 0.38 higher in HSE06 (20 and 14% of G₀W₀'s gap). DD-PBE0's and HISS's differed from the RPA's by 2 and 4% of it (root mean squares), though their gaps are 19 and 23% wider. None of those was a one-electron level, or that of a hydroxyl's own search. The following tests are of the same methods in amorphous In–Ga–Zn oxides, and not in this film. At 34 sites r²SCAN's search was repeated with twice the effort and another seed. Of their 60 forms, 49 kept their energy within 0.05 eV. Seven came out lower, by up to 0.4 eV (about 30% of r²SCAN's gap), and four higher, by up to 0.75. Forms in five compositions were relaxed again in cells eight times as large, in r²SCAN at the lower cutoff and with no new search. Some bare vacancies then gave their electrons to the band, and fell by 0.4 to 1.5 eV (30% of r²SCAN's gap or more), so the small cell can hold forms that a film wouldn't. They were all three neutral ones whose filled level lay within 0.3 eV of the conduction edge, three of 13 from there to 0.7, and seven of nine at +1 within 0.6, but none of 13 deeper forms. With electrons kept at the defect, 39 levels moved by 0.05 eV (root mean square; 4% of that gap), and 81 formation energies by 0.06, but 20 others, in which more than five atoms move over 0.5 Å, by 0.18 (15%). Where the ionised vacancy barely stays at its site, how far it settles depends on the search. ", "lab_check": "Nothing that this method gives for defects in this film has been checked against measurements. Against six measured amorphous oxides with Sn or Mg, HSE06's gaps were on average 31% too narrow, and HISS's and DD-PBE0's 12 and 15% off (root mean squares). What follows is of the same method in oxides of In, Ga and Zn alone. We found no measured thermodynamic level or formation energy of this defect in an amorphous film, so those and their trends with composition are unchecked. In crystalline ZnO, each method makes the vacancy deep, with no stable +1 charge, as is observed. Its filled level's depth there was 32% (1.0 eV) less than its absorption peak's energy in HSE06, which misses our bar of 0.8 eV, and 9 to 11% less in DD-PBE0 and HISS. With no bar set, 53 neutral vacancies' filled levels in amorphous InGaZnO₄ were compared with the mean optical depths of states in two sorts of transistor, which were put down to vacancies only by comparison with DFT. On average HSE06's were 17 and 31% too shallow, DD-PBE0's 36 and 13% too deep, and HISS's within 15%. HSE06's gap of amorphous InGaZnO₄ is 21% under measured ones, and DD-PBE0's and HISS's are 8 to 9% over.", "cell": {"atoms": "Al10 Sn20 Zn40 O95", "side_Å": 12.65, "film's_density_g/cm³": 5.56}, "site": "cell 3, site 139 (Sn2Zn), an O that was chosen at random, apart from its cell's others", "that_O_in_the_perfect_film": {"its_metals_(and_how_many_O_each_has)": "Sn at 1.98 Å (6 O), Sn at 2.00 Å (5 O), Zn at 2.03 Å (6 O)", "Bader_charge_e": -1.27, "electron's_potential_energy_over_the_mean_at_O_eV": -0.45, "atoms_within_3.5_Å_xyz": "O 0.00 0.00 0.00; Sn -1.81 0.52 -0.62; Sn 1.41 0.53 -1.33; Zn 0.81 -1.72 0.70; O 2.55 -0.46 0.04; O -0.52 1.56 -2.04; O -1.80 -1.46 -1.58; O 1.14 -0.91 2.45; O -1.05 -2.72 0.71; O -2.99 -0.19 0.94; O -2.09 2.38 0.22; O -0.96 1.51 2.63; Al -0.17 0.00 3.19; O 0.89 -2.95 -1.07; Al -0.95 -2.95 -1.06; O 2.14 1.93 1.89"}, "cell's_gap_eV": {"r²SCAN": 1.55, "HSE06": 2.68, "DD-PBE0": 3.75, "HISS": 3.61, "HSE06, relaxed": 2.75}, "calculated_static_permittivity_in_the_correction": 12.4, "charges": [{"charge": "+2", "starting_structures": "30", "film's_change": {"furthest_move": "Zn by 1.10 Å", "move_over_0.5_Å": "3 Zn and 3 O", "bonds_broken": "4 Zn–O", "bonds_made": "1 Sn–O and 2 Zn–O"}, "atoms_within_3.5_Å_xyz": "O -0.23 1.35 -1.28; Sn -1.87 0.52 -0.50; O 2.07 -0.28 0.07; Zn 0.90 -1.77 0.71; Sn 1.63 0.65 -1.63; O -1.65 -1.34 -1.53; O 1.03 -0.81 2.39; O -0.98 -2.59 0.70; O -3.00 -0.21 0.99; Al -0.86 -2.91 -1.07; O -2.17 2.37 0.29; O -1.00 1.56 2.67; Al -0.20 0.06 3.26; O 0.96 -2.94 -1.07; Sn 2.79 0.17 2.04", "formation_energy_eV": {"r²SCAN": 3.89, "HSE06": 4.14, "DD-PBE0": 5.08, "HISS": 5.08, "HSE06, relaxed": 4.25}, "of_which_the_images'_correction_in_r²SCAN_eV": 0.4, "a_lower_form_one_hop_away": {"hop": "the vacancy moves", "barrier_in_r²SCAN_eV": 0.28, "formation_energy_eV": {"r²SCAN": 3.35, "HSE06": 3.5, "DD-PBE0": 4.44, "HISS": 4.49, "HSE06, relaxed": 3.6}}}, {"charge": "+1", "starting_structures": "3", "trapped_electrons": {"of_the_highest_filled_level": "Sn with 5 O has 31% (and gains 0.57 e)"}, "film's_change": {"furthest_move": "Zn by 0.99 Å", "move_over_0.5_Å": "1 Zn, 1 O and 1 Sn", "bonds_broken": "2 Zn–O", "bonds_made": "1 Sn–O and 1 Zn–O"}, "trapped_electrons'_Kohn–Sham_level_eV": {"r²SCAN": -0.8, "HSE06": -1.43, "DD-PBE0": -2.38, "HISS": -2.04, "HSE06, relaxed": -1.45}, "formation_energy_eV": {"r²SCAN": 3.63, "HSE06": 3.66, "DD-PBE0": 4.18, "HISS": 4.41, "HSE06, relaxed": 3.73}, "of_which_the_images'_correction_in_r²SCAN_eV": 0.09}, {"charge": "0", "starting_structures": "30", "trapped_electrons": {"of_the_highest_filled_level": "Sn with 4 O has 16% (and gains 0.65 e), Sn with 5 O has 12% (and gains 0.51 e)", "closest_of_those_metals": "Sn–Sn at 2.98 Å, against 3.29 in the perfect film"}, "film's_change": {"furthest_move": "Zn by 0.27 Å"}, "atoms_within_3.5_Å_xyz": "Sn -1.67 0.52 -0.64; Sn 1.23 0.46 -1.34; Zn 0.89 -1.82 0.71; O 2.33 -0.51 0.09; O 1.03 -0.86 2.39; O -1.74 -1.47 -1.60; O -0.64 1.70 -2.14; O -0.98 -2.67 0.69; O -2.91 -0.20 0.93; O -0.96 1.52 2.60; O -2.10 2.37 0.23; Al -0.22 0.01 3.23; Al -0.91 -2.97 -1.08; O 0.91 -3.00 -1.08; O 2.13 1.94 1.86; O 2.23 2.18 -1.44; Sn 2.86 0.06 1.97", "trapped_electrons'_Kohn–Sham_level_eV": {"r²SCAN": -1.25, "HSE06": -1.97, "DD-PBE0": -2.93, "HISS": -2.58, "HSE06, relaxed": -2.02}, "formation_energy_eV": {"r²SCAN": 3.1, "HSE06": 2.86, "DD-PBE0": 2.93, "HISS": 3.22, "HSE06, relaxed": 2.88}}], "level_(+2/0)_from_the_conduction_edge_eV": {"r²SCAN": -0.39, "HSE06": -0.64, "DD-PBE0": -1.08, "HISS": -0.93, "HSE06, relaxed": -0.68}, "that_level_with_the_lower_forms_one_hop_away_eV": {"r²SCAN": -0.12, "HSE06": -0.32, "DD-PBE0": -0.76, "HISS": -0.63, "HSE06, relaxed": -0.36}, "stable_charge_at_the_conduction_edge,_before_any_hop": {"r²SCAN": "0", "HSE06": "0", "DD-PBE0": "0", "HISS": "0", "HSE06, relaxed": "0"}, "those_methods_agree_on_it": true, "levels_with_every_charge_at_the_chosen_site_eV": {"(+2/+1)": {"r²SCAN": -0.25, "HSE06": -0.48, "DD-PBE0": -0.9, "HISS": -0.67, "HSE06, relaxed": -0.52}, "(+1/0)": {"r²SCAN": -0.53, "HSE06": -0.8, "DD-PBE0": -1.25, "HISS": -1.19, "HSE06, relaxed": -0.85}}, "correlation_energy_U_there,_the_second_electron's_level_less_the_first's_eV": {"r²SCAN": -0.27, "HSE06": -0.32, "DD-PBE0": -0.35, "HISS": -0.52, "HSE06, relaxed": -0.33}, "note_on_the_runs": "A run of rough relaxations has up to four, with the time of all and the steps of the longest.", "run_times": ["rough r²SCAN relaxations of a search, in our DFT code, 35 runs (164 to 165 atoms): 89 to 1,313 s each on 4 vCPUs (AMD EPYC, AMD EPYC 9755, Intel Xeon).", "relaxations with a learned potential, and not DFT, 2 runs (164 atoms): 6 to 8 s each on one shared H100.", "r²SCAN relaxation and single point, in our DFT code, 4 runs (164 to 165 atoms): 239 to 539 s each on 8 vCPUs (AMD EPYC 9755, Intel Xeon).", "single points in HSE06, DD-PBE0, HISS, with the search for lower states, in our DFT code, 4 runs (164 to 165 atoms): 38 to 107 s each on one H100.", "HSE06 relaxation and single point, in our DFT code, 4 runs (164 to 165 atoms): 21 to 47 s each on one H100.", "the molecule O₂ in each method, in our DFT code (2 atoms): 88 s on one H200.", "r²SCAN force constants by finite differences, in our DFT code (165 atoms): 240 s on 8 vCPUs (AMD EPYC 9755).", "single points in r²SCAN, HSE06, DD-PBE0, HISS, with the search for lower states, in our DFT code (165 atoms): 117 s on one H100.", "single points in HSE06, with the search for lower states, in our DFT code (165 atoms): 35 s on one H100."]}